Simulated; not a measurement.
{"formula": "RbCaScBr6", "space_group": "P-31c", "property": "electric field gradients and quadrupole couplings", "method": {"name": "r²SCAN+rVV10", "program": "dft", "known_error": "In our tests on 74 crystals, 83 quadrupole couplings of various elements lay typically 10% from the measured ones, and within 25% four times in five, though small ones can be far off."}, "notes": ["The gradients are for atoms at rest. Vzz is the tensor's principal value of largest size. A coupling is the size of eQVzz/h, for the isotope's tabulated quadrupole moment Q (Stone, IAEA, INDC(NDS)-0833, 2021).", "The remaining notes are on the crystal's structure and ground state.", "The gap of a halide in r²SCAN+rVV10 is typically 25 to 35% too narrow, by our tests."], "structure": {"cell": {"a": 7.219, "c": 14.288}, "sites": [["Rb", "2b", 0, 0, 0], ["Ca", "2c", "1/3", "2/3", 0.25], ["Sc", "2d", "2/3", "1/3", 0.25], ["Br", "12i", 0.0228, 0.3848, 0.6401]], "relaxed_in": "r²SCAN+rVV10", "starting_structure": "a calculated one from the Alexandria database"}, "values": {"sites": {"Rb": {"Vzz_1e21_V_per_m2": -0.9, "asymmetry": 0.0, "isotope": "87Rb", "quadrupole_coupling_size_MHz": 2.92, "highest_NQR_line_MHz": 1.46}, "Ca": {"Vzz_1e21_V_per_m2": 0.44, "asymmetry": 0.0, "isotope": "43Ca", "quadrupole_coupling_size_MHz": 0.43, "highest_NQR_line_MHz": 0.092}, "Sc": {"Vzz_1e21_V_per_m2": -0.41, "asymmetry": 0.0, "isotope": "45Sc", "quadrupole_coupling_size_MHz": 2.19, "highest_NQR_line_MHz": 0.468}, "Br": {"Vzz_1e21_V_per_m2": 10.7, "asymmetry": 0.69, "Vzz_axis": "towards a neighbouring Sc", "isotope": "79Br", "quadrupole_coupling_size_MHz": 79.7, "highest_NQR_line_MHz": 42.9}}}, "ground_state": {"method": "r²SCAN+rVV10", "program": "dft", "energy_above_hull_meV_per_atom": 23, "magnetic_order": "none"}, "notes_on_the_results": {"notes": ["By Löwdin's projections, Br's p orbital along the axis of Vzz holds 1.77 electrons, and the two across it 1.87 each on average. These counts move charge from anions to cations, so they compare only between sites with like neighbours, and to about 0.03 electron. In our tests an imbalance of under 0.2 electron followed the gradient poorly."]}, "run_times": {"this_property": ["r²SCAN+rVV10 single point with electric field gradients (18 atoms, 75 k-points): 16 s on 16 vCPUs (Intel Xeon).", "r²SCAN+rVV10 single point (18 atoms, 75 k-points): 15 s on 16 vCPUs (Intel Xeon).", "Together these used 8.3 vCPU-minutes."]}}